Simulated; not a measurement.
{"formula": "In6TeO12", "space_group": "R-3", "property": "electronic permittivity and Born charges", "method": {"name": "HSE06 perturbation theory, with the ions held, on the structure from r²SCAN", "program": "dft", "known_error": "In our tests of HSE06 on 19 crystals without moments, the electronic permittivity was typically 2% from the measured one, and at worst 35% too low."}, "notes": ["Those differ slightly, which adds to the error of any difference between the runs, and can by itself fail a check.", "The indices and the reflectance, at normal incidence, hold well below the gap and above the vibrations, and the polarisability is by Clausius and Mossotti's relation. A single permittivity is a mean over directions, and the single index and the reflectance follow from the mean electronic permittivity. The principal indices are listed lowest first, and the birefringence is their spread.", "Tensors have x along a and y in the plane of a and b, and a Born tensor is that of the atom at its site's listed position, with a row for each direction of the field. An element's sites are numbered in the structure's order.", "The structure's stability wasn't tested in HSE06.", "The values leave out spin–orbit coupling.", "The remaining notes are on the crystal's structure and ground state.", "The gap of an oxide of Zn, Cd, In or tetravalent Sn in r²SCAN is often half the real one."], "caution": "Some of these results are doubtful; see the notes after them.", "structure": {"cell": {"a": 9.479, "c": 9.016}, "sites": [["In", "18f", 0.0361, 0.2507, 0.6447], ["Te", "3a", 0, 0, 0], ["O", "18f", 0.0221, 0.2207, 0.3962], ["O", "18f", 0.0272, 0.1839, 0.8842]], "relaxed_in": "r²SCAN", "starting_structure": "a calculated one from the Materials Project"}, "values": {"electronic_permittivity": 4.07, "refractive_index": 2.02, "principal_refractive_indices": [2.003, 2.025, 2.025], "birefringence": 0.022, "reflectance_below_the_gap": 0.114, "electronic_polarisability_Å3_per_formula_unit": 28.2, "electronic_permittivity_tensor": [[4.1, 0, 0], [0, 4.1, 0], [0, 0, 4.01]], "born_charges_e": [{"site": "In", "mean": 3.46, "tensor": [[3.42, 0.24, -0.07], [0.17, 3.4, -0.18], [-0.14, 0.03, 3.55]]}, {"site": "Te", "mean": 5.22, "tensor": [[5.54, -0.2, 0], [0.2, 5.54, 0], [0, 0, 4.6]]}, {"site": "O1", "mean": -2.17, "tensor": [[-2.28, -0.22, -0.08], [-0.17, -2.16, 0.07], [0.01, 0.02, -2.06]]}, {"site": "O2", "mean": -2.16, "tensor": [[-1.91, 0.41, -0.14], [0.36, -2.31, 0.43], [-0.21, 0.49, -2.26]]}]}, "ground_state": {"method": "r²SCAN", "program": "dft", "energy_above_hull_meV_per_atom": 4, "magnetic_order": "none"}, "notes_on_the_results": {"notes": ["The field's k-mesh was a little too coarse. So HSE06's response is corrected by two thirds of the change that r²SCAN shows from that mesh to a converged one, since HSE06's electronic permittivity changed by about that share in our tests. Uncorrected, the mean electronic permittivity is 4.05."]}, "run_times": {"this_property": ["HSE06 single point (19 atoms, 3×3×3 k-mesh): 16 s on 16 vCPUs (AMD EPYC).", "HSE06 DFPT permittivity and Born charges with their ground state (19 atoms, 3×3×3 k-mesh): 7.0 min on 16 vCPUs (AMD EPYC).", "r²SCAN DFPT permittivity and Born charges with their ground state (19 atoms, 3×3×3 k-mesh): 44 s on 16 vCPUs (AMD EPYC).", "r²SCAN DFPT permittivity and Born charges with their ground state (19 atoms, 81 k-points, 81-point k-mesh for the density and further k-points of its own for the field's response): 46 s on 16 vCPUs (AMD EPYC).", "Together these used 2.3 vCPU-hours."]}}